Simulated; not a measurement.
{"formula": "Cu3NbS4", "space_group": "P-43m", "property": "relaxed structure and ground state", "method": {"name": "vdW-DF-cx", "program": "VASP 6.6.1", "in_general": "The crystal is relaxed with density functional theory in VASP, a plane-wave PAW code, using vdW-DF-cx, a nonlocal van der Waals functional, with spin. DFT starts from a learned potential's guess (PET-MAD or PET-OMat) where that lies near the starting structure, and from the starting structure too where the guess goes far. A few collinear magnetic orders are tried wherever a moment survives, and the relaxation keeps the starting symmetry unless such an order lowers it. All this is at 0 K, for perfectly ordered crystals, without zero-point energy, spin–orbit coupling or a Hubbard U. VASP gives the energies, forces and stresses, and our own optimiser moves the atoms and the cell, with the stress corrected for the finite cutoff."}, "structure": {"cell": {"a": 5.432}, "sites": [["Cu", "3c", 0, 0.5, 0.5], ["Nb", "1b", 0.5, 0.5, 0.5], ["S", "4e", 0.2534, 0.2534, 0.2534]], "relaxed_in": "vdW-DF-cx", "starting_structure": "a measured one from the Crystallography Open Database", "before_relaxation": {"space_group": "P-43m", "cell": {"a": 5.5}, "sites": [["Cu", "3c", 0, 0.5, 0.5], ["Nb", "1b", 0.5, 0.5, 0.5], ["S", "4e", 0.2574, 0.2574, 0.2574]]}}, "values": {"volume_Å3_per_atom": 20.04, "density_g_per_cm3": 4.27, "formation_energy_eV_per_atom": -0.603, "band_gap_eV": 1.65, "least_direct_gap_eV": 2.08, "magnetic_order": "none"}, "measured": ["Measured at 294 K: a = 5.500 Å (Kars et al., Acta Crystallographica E, 2005; COD 2206580). The relaxed volume is 3.7% smaller. In the measured cell, the relaxed fractional coordinates put every atom within 0.04 Å of its measured place."], "notes_on_the_results": {"notes": ["Relaxed Cu₃NbS₄: space group P-43m, 8 atoms in the primitive cell, 20.04 Å³ per atom, 4.27 g/cm³", "Neighbours: Cu has 4 S at 2.34 Å and 2 Nb at 2.72 Å [CuS₄ tetrahedron]. Nb has 4 S at 2.32 Å and 6 Cu at 2.72 Å [NbS₄ tetrahedron]. S has 1 Nb at 2.32 Å and 3 Cu at 2.34 Å. The shortest Cu–Cu distance is 3.84 Å.", "Formation energy: −0.603 eV per atom, from fcc Cu (space group Fm-3m), bcc Nb (space group Im-3m) and orthorhombic S₈ (space group Fddd).", "Magnetism: no moments survive from a start with parallel spins.", "Band gap (vdW-DF-cx): 1.65 eV, indirect, from R to X. The least direct gap is 2.08 eV, at X."]}, "run_times": {"this_calculation": ["VASP, vdW-DF-cx single point, 2 runs (8 atoms): 59 s (128 k-points) and 92 s (32 k-points, spin-polarised, light settings) on 16 vCPUs (AMD EPYC).", "The learned potential PET-OMat, finite-difference Hessian to precondition DFT's relaxation (8 atoms): 9 s on 4 vCPUs (AMD EPYC).", "VASP, vdW-DF-cx relaxation (8 atoms, 32 k-points, 4 steps): 94 s on 16 vCPUs (AMD EPYC).", "VASP, vdW-DF-cx single point with band energies (8 atoms, 54 k-points, bands at 71 k-points): 2.1 min on 16 vCPUs (AMD EPYC).", "Together these used 99 vCPU-minutes."]}}